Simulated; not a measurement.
{"formula": "Nd3S2Br5", "space_group": "Pnma", "property": "electronic permittivity and Born charges", "method": {"name": "HSE06 perturbation theory, with the ions held, on the structure from r²SCAN+rVV10", "program": "our DFT code", "known_error": "In our tests of HSE06 on 19 crystals without moments, the electronic permittivity was typically 2% from the measured one, and at worst 35% too low, but no tested crystal had 4f in the core."}, "notes": ["The structure's stability wasn't tested in HSE06.", "The remaining notes are on the crystal's structure and ground state.", "Nd is calculated as trivalent, with its 4f electrons held in the core, so their moment and levels are left out. Its PAW file is pslibrary's, regenerated with an added f projector that was set by agreement with VASP.", "The gap in r²SCAN+rVV10 is usually too narrow, but the 4f levels that are left out, above all Pr's and Tb's, can really lie inside a wide gap, and make the real one narrower still."], "caution": "Some of these results are doubtful; see the notes after them.", "values": {"electronic_permittivity": null, "refractive_index": null, "principal_refractive_indices": null, "birefringence": null, "reflectance_below_the_gap": null, "electronic_polarisability_Å3_per_formula_unit": null, "electronic_permittivity_tensor": null, "born_charges_e": null}, "structure": {"cell": {"a": 7.217, "b": 22.469, "c": 6.832}, "sites": [["Nd", "4c", 0.046, 0.25, 0.0556], ["Nd", "8d", 0.1202, 0.1028, 0.4457], ["S", "8d", 0.1667, 0.6741, 0.694], ["Br", "4c", 0.1685, 0.25, 0.6332], ["Br", "8d", 0.0191, 0.6192, 0.1482], ["Br", "8d", 0.182, 0.5197, 0.6641]], "relaxed_in": "r²SCAN+rVV10", "starting_structure": "a calculated one from the Materials Project"}, "ground_state": {"method": "r²SCAN+rVV10", "program": "our DFT code", "energy_above_hull_meV_per_atom": 0, "magnetic_order_without_4f_moments": "none"}, "notes_on_the_results": {"notes": ["The numbers that follow are only as calculated, and are too unsure to count as results. The response to a field didn't converge with the k-points of our usual mesh, and a run on a finer one gave no result.", "Electronic permittivity ε∞, with the ions held: 4.78 along a, 4.80 along b and 4.48 along c, with a mean of 4.69. Well below the gap and above the vibrations, the mean gives a refractive index of 2.165, and the birefringence is 0.074.", "Born charges in e, as means over directions: Nd1 +3.84 (principal values +3.58, +3.67 and +4.26), Nd2 +4.10, S −2.40 (principal values −3.15, −2.21 and −1.83), Br1 −1.47 (principal values −2.22, −1.18 and −1.01), Br2 −1.44 (principal values −2.39, −1.25 and −0.69), Br3 −1.44 (principal values −2.30, −1.50 and −0.51)."]}, "run_times": {"this_property": ["Our DFT code, HSE06 single point (40 atoms, 4 k-points): 4.4 min on 16 vCPUs (Intel Xeon).", "Our DFT code, HSE06 DFPT permittivity and Born charges with their ground state (40 atoms, 4 k-points): 29 min on 32 vCPUs (Intel Xeon).", "Our DFT code, r²SCAN DFPT permittivity and Born charges with their ground state, 2 runs (40 atoms): 3.9 min (4 k-points) and 7.9 min (12 k-points, 72-point k-mesh for the field's response in a reduced basis) on 16 vCPUs (Intel Xeon).", "Our DFT code, HSE06 DFPT permittivity and Born charges with their ground state, unfinished (40 atoms, 12 k-points): 10 h on 32 vCPUs (Intel Xeon).", "Together these used 340 vCPU-hours."]}}